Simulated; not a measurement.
{"material": "amorphous Ge₄₄Ag₂₁Te₃₅", "nominal_atomic_percent": {"Ag": 21.0, "Ge": 44.0, "Te": 35.0}, "how_its_cells_were_made": "The learned potential PET-MAD-S 1.6 cooled 6 melts of about 100 atoms (starting temperature 1000 to 1100 K) at 7.5 to 8.5 K/ps, under 1 GPa and with its pressure corrected to DFT's, to 45% of their starting temperature, and then to 300 K in a few ps. VASP, in r²SCAN+rVV10 without spin, then relaxed each glass's atoms and volume at 0 K. The melts were cooled under a load, which was chosen to bring six trial glasses near their measured densities. So fast a quench leaves more disorder than a real glass has, and the composition may really crystallise or unmix.", "cell": "Number 6 of 6. One cell's values scatter about the glass's.", "atoms_in_the_cell": {"Ag": 22, "Ge": 45, "Te": 36}, "structure": {"method": "A learned potential's quench, last relaxed in r²SCAN+rVV10 by our DFT code.", "cubic_cell_side_angstrom": 14.027, "positions_angstrom": {"Ag": [[1.18, 7.96, 9.2], [3.5, 8.38, 7.47], [0.39, 4.75, 1.52], [4.38, 10.94, 6.33], [6.46, 9.37, 7.36], [1.69, 2.13, 1.81], [13.14, 6.14, 13.35], [12.05, 13.57, 2.61], [9.97, 4.01, 12.62], [1.59, 5.44, 7.94], [13.71, 8.92, 2.14], [10.39, 12.68, 7.48], [5.31, 7.99, 5.23], [0.17, 3.19, 8.9], [11.68, 4.12, 0.94], [11.59, 9.54, 4.22], [8.57, 13.33, 9.51], [13.89, 5.68, 10.49], [8.82, 6.85, 12.0], [0.8, 13.76, 3.56], [1.76, 6.14, 12.6], [5.28, 3.33, 13.12]], "Ge": [[2.79, 8.19, 0.58], [6.28, 12.67, 6.13], [9.43, 10.9, 9.61], [5.89, 1.98, 1.22], [1.23, 9.75, 11.58], [3.46, 13.66, 3.7], [7.26, 0.13, 2.23], [0.96, 10.41, 6.35], [11.03, 0.13, 9.82], [7.69, 1.04, 11.1], [0.06, 2.3, 5.23], [0.25, 6.48, 5.11], [11.72, 10.23, 8.91], [8.7, 3.58, 3.79], [9.89, 11.36, 12.08], [0.03, 8.16, 6.92], [6.7, 8.36, 1.24], [3.28, 6.36, 2.18], [4.56, 1.09, 9.24], [11.4, 10.34, 13.74], [4.3, 11.29, 3.26], [4.73, 5.98, 9.55], [4.41, 8.65, 12.68], [0.7, 1.72, 13.19], [10.79, 13.72, 12.2], [5.84, 0.17, 4.26], [6.95, 8.61, 12.77], [11.79, 2.22, 8.82], [7.92, 11.86, 1.6], [8.96, 7.39, 1.72], [2.1, 1.44, 8.93], [13.79, 11.09, 13.33], [7.72, 3.22, 10.03], [9.87, 3.8, 9.01], [2.45, 5.59, 4.47], [10.22, 7.22, 8.02], [6.55, 10.22, 2.82], [3.11, 10.52, 1.27], [13.61, 0.28, 6.88], [0.54, 8.29, 13.62], [11.7, 8.94, 6.79], [1.89, 11.3, 8.64], [6.41, 13.8, 8.3], [7.52, 9.43, 4.98], [3.48, 8.06, 10.42]], "Te": [[5.81, 6.49, 2.87], [8.21, 8.55, 9.26], [3.68, 0.35, 1.13], [13.07, 2.22, 2.75], [5.99, 2.85, 3.84], [9.09, 1.36, 13.3], [6.25, 2.72, 7.91], [13.08, 12.11, 5.25], [2.99, 4.41, 0.47], [10.51, 11.24, 2.1], [4.56, 10.4, 9.28], [4.09, 5.8, 6.54], [6.64, 5.1, 11.54], [2.56, 4.57, 10.44], [9.37, 7.64, 4.29], [13.08, 12.45, 9.36], [0.65, 11.43, 1.82], [2.75, 9.44, 4.51], [13.25, 4.52, 6.5], [2.53, 2.97, 4.6], [12.81, 8.65, 10.79], [10.82, 7.76, 13.85], [8.74, 11.8, 5.45], [12.81, 3.53, 12.36], [9.54, 1.16, 2.93], [2.49, 13.44, 7.11], [9.16, 5.09, 6.86], [12.82, 6.55, 2.94], [12.85, 13.8, 13.79], [8.94, 4.77, 1.26], [10.93, 5.83, 10.26], [3.76, 11.25, 12.88], [5.18, 0.83, 11.81], [1.61, 0.13, 11.18], [7.43, 11.4, 13.03], [10.93, 1.22, 6.48]]}}, "density": {"method": "The volume that VASP's r²SCAN+rVV10 gave after the learned potential's quench.", "known_error": "It was about 4% under the measured density in 32 chalcogenide glasses and films.", "g_per_cm3": 6.16}, "thermal_conductivity": {"method": "Calculated by the harmonic theory of Allen and Feldman, in r²SCAN+rVV10 without spin, by our plane-wave PAW DFT code. That relaxed the cell's atoms again at its volume, to 0.003 eV/Å, and found its force constants by perturbation theory, at 420 eV and Γ. They were interpolated to 4×4×4 wavevectors. The long-ranged forces of the Born charges are left out in this cell, where the filled and empty levels at that k-point, which may be a defect's, lie within 0.5 eV, and the levels there are smeared by 0.05 eV. A mode's diffusivity sums its couplings to the others by the heat flux, and we gave that sum's delta function a Gaussian's standard deviation of 0.32 meV, which is four spacings of the lower half of the modes. The modes have Bose–Einstein statistics, and the structure is frozen at every temperature. Anharmonicity, the long free paths of sound waves, any electrons' heat and a film's interfaces are left out.", "known_error": "It usually reads low, and it failed its check on changes. For about 35 chalcogenide glasses and films at room temperature, it gave a median of about 0.75 of the measured value, and 0.6 to 1.15 for eight in ten. Most bulk selenides read about 0.7, as did Ge₂Sb₂Te₅, the best-measured film, while one laboratory's films and two Te-rich glasses mostly read high. It followed the changes among bulk Ge–Ga–Se glasses, but among like tellurides it did worse than assuming none. Other temperatures are unchecked, and many such glasses soften or crystallise below 600 K.", "at_300_k_w_per_m_k": 0.185, "along_x_y_and_z_at_300_k_w_per_m_k": [0.193, 0.184, 0.178], "by_temperature_w_per_m_k": {"100 K": 0.17, "150 K": 0.179, "200 K": 0.182, "250 K": 0.184, "300 K": 0.185, "400 K": 0.186, "500 K": 0.186, "600 K": 0.187}}, "run_times": ["r²SCAN+rVV10 relaxation, perturbation theory and Allen–Feldman sums in our DFT code (103 atoms): 3,556 s on 16 vCPUs (AMD EPYC)."]}